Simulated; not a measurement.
{"property": "core-level binding energies and their shifts (XPS)", "surface": "bare β-Si₃N₄(0001)", "species": "SiH4 (silane), after a reaction on the surface. It is split into SiH3 (bonded to the surface's N and Si) and H (bonded to the surface's Si). Within the adsorbate 1 Si–H bond opened.", "structure_from": "r²SCAN+rVV10 in our DFT code relaxed it, after a search with a learned potential. That search was for the whole adsorbate and met this product on the way, so other products may lie lower, and the barrier to it wasn't calculated. In that functional it lies at -3.94 eV from the clean slab and the free adsorbate.", "series": ["Core levels of the products of the adsorption of the hydrides of Si, P, S and Cl on bare β-Si₃N₄(0001), changing the element", "Core levels of the products of the adsorption of the chlorosilanes on bare β-Si₃N₄(0001), changing the number of Cl", "Core levels of the products of the adsorption of the methylsilanes on bare β-Si₃N₄(0001), changing the number of methyl groups", "Core levels of the products of the adsorption of the dimethylaminosilanes on bare β-Si₃N₄(0001), changing the number of amino groups", "Core levels of the products of the adsorption of the compounds SiX4 on bare β-Si₃N₄(0001), changing the ligands", "Core levels of the products of the adsorption of the compounds MH4 on bare β-Si₃N₄(0001), changing the central atom M", "Core levels of the products of the adsorption of SiH4 on β-Si₃N₄(0001), changing how the surface is ended"], "slab": "The slab was cut from the bulk crystal, with five atomic planes. Its lowest layers are held at the bulk's places, and their cut bonds are capped with H. Its top was annealed with the learned potential PET-MAD-S 1.6, and r²SCAN+rVV10 then chose among several forms. Here its cell has 46 Si, 60 N and 22 H in all, on 1.50 nm², which makes 0.67 of the added species per nm². This is the cleaved face, whose threefold Si and twofold N atoms have states in the gap. The crystal's own narrow channels run straight through the slab, to its held back. The clean face is metastable, as a rearranged form of a slab of 123 atoms lies about 1.5 eV lower in r²SCAN+rVV10.", "definition": "A binding energy is the energy that takes one electron out of that atom's core shell, with the other electrons relaxed and the nuclei held, as in the main line of an X-ray photoelectron spectrum (XPS). It counts from the clean face's vacuum level, with the substrate's own lines held where they are on the clean face, as spectra are aligned in practice. A measured spectrum counts from the sample's Fermi level, and so lies several eV lower, so it's the distances between the lines here, the substrate's included, that compare with one. A shift is this line less the other, so that a positive one is a higher binding energy. Its initial-state part is the change in the depth of the shell's Kohn–Sham level without a hole, and its final-state part is the rest, which is negative where the hole is better screened. Satellites, multiplets and vibrations are left out.", "method": "Plane-wave PAW DFT in VASP 6.6.1, in r²SCAN, HSE06 and PBEsol, all on that one structure, with a cutoff of 450 eV, real-space projectors, Gaussian smearing of 0.05 eV, the Γ point, and the Coulomb kernel cut off across the vacuum. The PAW files are Si_GW, N_GW and H. Each energy is the difference of two self-consistent total energies, with and without the hole (ΔSCF). The hole is spherical and has no spin, and the rest of the core is frozen. The runs have no spin. The electron leaves the slab. Our own classical correction turns the thin slab, with a hole in every cell, into a thick solid with one hole. It treats the hole as a charge in a layered dielectric (after Komsa and Pasquarello, Phys. Rev. Lett. 110, 095505, 2013), whose permittivity is the slab's own answer to a field in r²SCAN. With a hole the bands' fillings are held, with few or no empty bands, so VASP's warnings of too few bands and of their order are expected. The energy is minimised until a step gains under 3 meV, or for at most 16 steps (twice, if those still gain over 30), in PBEsol from the ground state's orbitals, and then in each other functional from the last one's. That aims at the state which grows out of the ground state, though where the hole pulls an empty level down, electrons can drift into it. Charges are Bader's, from critic2, and count the hole's own. They're only a rough guide to a shift, since a hole makes its atom's basin swell, and the border between two atoms of one element moves easily. So a species' gain of Bader electrons overstates what the hole draws from the slab, most of all where its atom is bonded to the surface. A bond here is a distance within about 0.4 Å of the sum of two covalent radii. For H that is 0.3 Å, so a line's fragment may be named without an H that bridges to the surface.", "scale": "The calculation gives only differences, so each functional is made to match one measured line of each element, which no shift depends on: Si 2p3/2 at 107.1 eV in SiH4 gas (our estimate from the 107.3 eV that Ozaki et al., 2016 give for Si 2p, which we take for the doublet's centre); N 1s at 405.52 eV in NH3 gas (as given by Jana and Herbert, 2023).", "known_errors": "Our lab check was on OH, water and small molecules on oxides, half of them on TiO₂. r²SCAN missed 14 measured shifts between two lines of one element in one sample by 0.30 eV on average, or 11% of their mean size (HSE06 by 0.31 eV and PBEsol by 0.29 eV), and by 1.1 at most, and had the right sign in 14 of the 14 of 0.2 eV or more. It missed 4 distances between lines of unlike elements by 0.34 eV on average, or 0.16% (HSE06 by 0.26 eV and PBEsol by 0.53 eV), and by 0.5 at most. That met our own marks. It had no case like this one, with such a species on this sort of substrate, so these values' errors may be larger. On the molecules by which we chose the PAW files, r²SCAN's shifts differed on average from those of all-electron PySCF, whose whole core relaxes, by 0.18 eV for Si (7%; 6 molecules; 0.11 eV in the final-state part alone) and 0.04 eV for N (1%; 8 molecules; 0.02 eV in the final-state part alone). In tests on a few insulators and semiconductors, a line moved by 0.03 eV on average and 0.16 at most with the holes twice as far apart, at the same coverage (21 holes, in PBEsol); by 0.03 eV on average and 0.10 at most with a thicker slab (9 holes, in PBEsol); by 0.01 eV on average and 0.08 at most with a finer k-mesh (15 holes, in PBEsol); by 0.03 eV on average and 0.13 at most with a cutoff of 600 eV and exact projectors (9 holes, in r²SCAN). Between our thin slabs of one compound, the distance of the substrate's own lines from each other varies by up to about 0.4 eV (0.7 in SrTiO₃). No shift of a surface species from a free molecule was checked against measurements, and such a one also has the error of the face's vacuum level. The lines are for this coverage, and include the field of the species in the other cells. In three PBEsol tests outside metals, a quarter of the coverage moved a line by 0.14 to 0.37 eV, or 14 to 27% of the species' change to the vacuum level. A line also depends on its structure: bonds 0.02 Å shorter moved one molecule's Hf 4f by 0.22 eV.", "substrate": {"about": "Its own lines are of a hole on one atom near the clean slab's middle, which is only 3 Å under its outermost atoms, moved by their initial-state shifts to the mean of that element's atoms there.", "binding_energy_eV": {"Si 2p3/2": {"r²SCAN": 106.81, "HSE06": 106.81, "PBEsol": 106.73}, "N 1s": {"r²SCAN": 402.64, "HSE06": 402.66, "PBEsol": 402.81}}, "standard_deviation_of_those_atoms'_levels_in_r²SCAN_eV": {"Si": 0.15, "N": 0.25}, "electronic_permittivity_in_the_slab's_middle_in_r²SCAN": 4.3, "change_of_the_vacuum_level_from_the_clean_face's_in_r²SCAN_eV": -0.43}, "lines": [{"line": "Si 2p3/2", "atom": "Si1", "which_is": "Si in SiH3, bonded to 3 H, and to N of the surface", "atoms_like_it_with_itself": 1, "bond_lengths_ang": {"H": [1.47, 1.48, 1.59], "surface N": [1.7]}, "height_over_the_clean_face's_outermost_heavy_atom_ang": 1.2, "binding_energy_eV": {"r²SCAN": 107.49, "HSE06": 107.61, "PBEsol": 107.36}, "shifts": [{"from": "the substrate's own line", "eV": {"r²SCAN": 0.68, "HSE06": 0.8, "PBEsol": 0.64}, "initial-state_part_in_r²SCAN_eV": 0.63, "final-state_part_in_r²SCAN_eV": 0.05}, {"from": "free SiH4's Si bonded to 4 H", "eV": {"r²SCAN": 0.39, "HSE06": 0.51, "PBEsol": 0.26}, "initial-state_part_in_r²SCAN_eV": 2.36, "final-state_part_in_r²SCAN_eV": -1.97}], "in_r²SCAN": {"bader_charge_without_and_with_the_hole_e": [2.72, 1.98], "species'_gain_of_bader_electrons_with_the_hole": 0.55, "correction_for_the_hole's_images_already_included_eV": 1.98}}, {"line": "N 1s", "atom": "N2", "which_is": "surface N bonded to 2 Si, and to Si of the species", "atoms_like_it_with_itself": 1, "bond_lengths_ang": {"Si": [1.75, 1.76], "species Si": [1.7]}, "height_over_the_clean_face's_outermost_heavy_atom_ang": -0.2, "binding_energy_eV": {"r²SCAN": 403.61, "HSE06": 403.62, "PBEsol": 403.73}, "shifts": [{"from": "the substrate's own line", "eV": {"r²SCAN": 0.97, "HSE06": 0.96, "PBEsol": 0.92}, "initial-state_part_in_r²SCAN_eV": 0.83, "final-state_part_in_r²SCAN_eV": 0.14}], "in_r²SCAN": {"bader_charge_without_and_with_the_hole_e": [-2.3, -1.72], "correction_for_the_hole's_images_already_included_eV": 1.88}}, {"line": "Si 2p3/2", "atom": "Si3", "which_is": "surface Si bonded to H and 3 N", "atoms_like_it_with_itself": 2, "bond_lengths_ang": {"H": [1.46], "N": [1.73, 1.75, 1.79]}, "height_over_the_clean_face's_outermost_heavy_atom_ang": -0.2, "binding_energy_eV": {"r²SCAN": 107.23, "HSE06": 107.25, "PBEsol": 107.14}, "shifts": [{"from": "the substrate's own line", "eV": {"r²SCAN": 0.42, "HSE06": 0.44, "PBEsol": 0.41}, "initial-state_part_in_r²SCAN_eV": 0.28, "final-state_part_in_r²SCAN_eV": 0.14}], "in_r²SCAN": {"bader_charge_without_and_with_the_hole_e": [2.96, 2.7], "range_of_the_like_atoms'_initial-state_shifts_from_this_one_eV": [0.0, 0.09], "correction_for_the_hole's_images_already_included_eV": 1.85}}], "agreement_of_the_functionals": {"shifts_whose_sign_they_agree_on": 4, "shifts_whose_sign_they_disagree_on": 0, "their_mean_span": "0.12 eV, or 20% of the shifts' mean size"}, "clean_face's_top_atoms'_binding_energies_in_r²SCAN_eV": ["N bonded to 3 Si, 0.0 Å deep: 404.16", "Si bonded to 3 N, 0.5 Å deep: 107.24", "N bonded to 2 Si, 0.2 Å deep: 401.74", "Si bonded to 4 N, 1.6 Å deep: 106.64", "N bonded to 3 Si, 1.7 Å deep: 402.12", "N bonded to 3 Si, 1.7 Å deep: 402.98"], "structure": {"about": "In Å, with z along the outward normal. The atoms with lines are numbered, and the rest of the species and the slab's nearest atoms follow.", "cell_ang": [[13.158, 0.0, 0.0], [-6.579, 11.395, 0.0], [0.0, 0.0, 20.0]], "atoms": ["Si1 0.00 0.00 0.00", "N2 -0.57 0.73 -1.42", "Si3 -1.27 2.34 -1.38", "H -0.51 -1.34 0.34", "H 1.54 -0.31 -0.24", "H 0.07 0.95 1.13", "H -0.81 3.05 -0.19", "Si 2.62 -0.20 -1.54", "N -0.86 3.11 -2.87", "Si -0.17 -0.13 -2.90", "N -3.04 2.09 -1.22", "N 3.53 -1.68 -1.20", "N 1.56 -0.34 -2.90", "N 3.48 1.16 -1.42", "N -0.86 -1.69 -2.83", "Si -3.86 3.55 -1.66", "N -0.61 0.73 -4.34", "N 1.09 -3.10 -1.41", "Si -1.32 2.32 -4.34", "Si 0.18 4.52 -2.82", "Si -3.91 0.70 -1.69", "N -3.05 4.91 -1.42", "N -3.19 -0.24 -2.91", "N 1.12 4.54 -1.42", "Si 2.68 -3.11 -1.66", "N -3.06 -2.65 -1.40", "N -3.05 2.12 -4.33", "Si -2.59 -1.88 -2.82"]}, "run_times": ["the ground state of a slab in VASP, in PBEsol and then r²SCAN and then HSE06, with its answer to a field (128 atoms): 898 s on 16 vCPUs (AMD EPYC).", "a core hole of a slab in VASP, in PBEsol and then r²SCAN and then HSE06, 3 runs (128 atoms): 580 to 800 s each on 16 vCPUs (AMD EPYC, Intel Xeon)."]}